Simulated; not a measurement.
{"formula": "La2HfO5", "space_group": "C2/c", "property": "band gap", "method": {"name": "HSE06, without phonons or spin–orbit coupling, but for the values that name the coupling", "program": "dft", "known_error": "In our tests on crystals other than halides to which it gave 4 to 6 eV, HSE06 missed 14 measured band gaps by 0.4 eV on average, nearly always too narrow, and 28 edges of absorption by as much, either way."}, "notes": ["HSE06's band edges were sought on its k-mesh, at points where the ground state's bands lie at or near their edges, and where its own levels pointed to a narrower gap. So a place that symmetry doesn't fix is usually taken from those bands, and is only rough.", "The change that spin–orbit coupling makes to the gap is from HSE06 made self-consistent with it.", "Coordinates of k are in the reciprocal axes of the conventional cell."], "caution": "The crystal's structure or ground state is in some doubt; see the notes after the results.", "structure": {"cell": {"a": 11.718, "b": 5.624, "c": 7.889, "beta": 110.5}, "sites": [["La", "8f", 0.1712, 0.4739, 0.3325], ["Hf", "4a", 0, 0, 0], ["O", "4e", 0, 0.1319, 0.25], ["O", "8f", 0.1367, 0.2475, 1.0347], ["O", "8f", 0.1473, 0.2409, 0.6031]], "relaxed_in": "r²SCAN", "starting_structure": "a calculated one from the Materials Project"}, "values": {"band_gap_eV": 4.86, "gap_type": "indirect", "valence_top_at": "near k = (0.26, 0, 0.33)", "conduction_bottom_at": "Γ", "least_direct_gap_eV": 4.9, "least_direct_gap_at": "Γ", "band_gap_with_spin_orbit_eV": 4.85, "least_direct_gap_with_spin_orbit_eV": 4.88}, "ground_state": {"method": "r²SCAN", "program": "dft", "energy_above_hull_meV_per_atom": 49, "band_gap_eV": 3.8, "band_gap_with_spin_orbit_eV": 3.8, "magnetic_order": "none"}, "notes_on_the_results": {"notes": ["The remaining notes are on the crystal's structure and ground state.", "The crystal's relaxation moved far from the starting structure.", "Another structure of this formula, one from the Materials Project in space group Pnma, lies 22 meV per atom below the crystal."]}, "run_times": {"this_property": ["HSE06 single point with band energies, 2 runs (16 atoms): 10 s (15 k-points, bands at 1 k-point) and 20 s (30 k-points, bands at 6 k-points) on 16 vCPUs (AMD EPYC).", "HSE06+SOC single point with band energies (16 atoms, 15 k-points, bands at 1 k-point): 55 s on 16 vCPUs (AMD EPYC).", "Together these used 23 vCPU-minutes."]}}